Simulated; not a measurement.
{"formula": "Rb2CoI4", "space_group": "P2_1/m", "property": "dielectric response", "method": {"name": "r²SCAN+U+rVV10 (U = 2.3 eV on Co) finite displacements for the vibrations and the Born charges, by forces and Berry phases, and HSE06 perturbation theory for the electronic permittivity, at 0 K, in its magnetic order and averaged over that order's domains", "program": "dft", "known_error": "In our tests of this method on magnetic insulators in which HSE06 gave a value, most of them with a U, the electronic permittivity was typically 5% from the measured one (12 crystals, whose mean errors reached 10%), and the static one typically 7% (15, many measured at room temperature, whose mean errors reached 21%)."}, "notes": ["Perturbation theory here doesn't take r²SCAN with spin, so the electronic permittivity is HSE06's, on the same structure.", "The indices and the reflectance, at normal incidence, hold well below the gap and above the vibrations, and the polarisability is by Clausius and Mossotti's relation. A single permittivity is a mean over directions, and the single index and the reflectance follow from the mean electronic permittivity. The principal indices are listed lowest first, and the birefringence is their spread.", "Tensors have x along a and y in the plane of a and b, and a Born tensor is that of the atom at its site's listed position, with a row for each direction of the field. An element's sites are numbered in the structure's order.", "The listed frequencies are harmonic, at Γ and transverse, with each degenerate set given once. Stability away from Γ wasn't calculated.", "The values leave out spin–orbit coupling.", "The remaining notes are on the crystal's structure and ground state.", "In our tests on five chlorides and bromides, the gap in r²SCAN with a U was up to 1.5 eV too narrow.", "With spin–orbit coupling a gap in r²SCAN+U+rVV10 is usually too narrow, so it needn't be nearer the real one than the gap without.", "r²SCAN+U+rVV10 can choose the wrong magnetic order, or give one to a crystal that really has none."], "caution": "Some of these results are doubtful; see the notes after them.", "values": {"static_permittivity": null, "electronic_permittivity": 3.24, "ionic_permittivity": null, "refractive_index": 1.8, "principal_refractive_indices": [1.789, 1.797, 1.816], "birefringence": 0.026, "reflectance_below_the_gap": 0.082, "electronic_polarisability_Å3_per_formula_unit": 30.1, "static_permittivity_tensor": null, "electronic_permittivity_tensor": [[3.22, 0, -0.01], [0, 3.3, 0], [-0.01, 0, 3.21]], "born_charges_e": [{"site": "Rb1", "mean": 1.18, "tensor": [[1.28, 0, -0.08], [0, 1.15, 0], [-0.01, 0, 1.09]]}, {"site": "Rb2", "mean": 1.31, "tensor": [[1.22, 0, 0.04], [0, 1.25, 0], [-0.03, 0, 1.46]]}, {"site": "Co", "mean": 1.52, "tensor": [[1.51, 0, -0.09], [0, 1.51, 0], [-0.06, 0, 1.53]]}, {"site": "I1", "mean": -1.04, "tensor": [[-1.38, 0, 0.43], [0, -0.73, 0], [0.42, 0, -1.0]]}, {"site": "I2", "mean": -1.03, "tensor": [[-0.84, 0, -0.17], [0, -0.72, 0], [-0.21, 0, -1.51]]}, {"site": "I3", "mean": -0.97, "tensor": [[-0.9, -0.2, -0.07], [-0.29, -1.23, -0.12], [-0.05, -0.08, -0.78]]}], "infrared_active_frequencies_cm-1": [6, 29, 41, 44, 49, 51, 57, 63, 65, 65, 72, 77, 83, 93, 129, 202, 202, 211], "permittivity_that_each_adds": null, "other_optical_frequencies_cm-1": [15, 25, 27, 33, 37, 41, 43, 49, 51, 55, 59, 68, 68, 70, 76, 82, 93, 129, 200, 203, 210], "highest_polar_longitudinal_frequency_cm-1": 220}, "structure": {"cell": {"a": 7.582, "b": 8.03, "c": 10.288, "beta": 109.76}, "sites": [["Rb", "2e", 0.1972, 0.25, 0.0377], ["Rb", "2e", 0.2972, 0.25, 0.5866], ["Co", "2e", 0.8014, 0.25, 0.2146], ["I", "2e", 0.5804, 0.25, 0.3607], ["I", "2e", 0.631, 0.25, 0.9459], ["I", "4f", 0.0242, 0.5056, 0.2792]], "relaxed_in": "r²SCAN+U+rVV10 (U = 2.3 eV on Co)", "starting_structure": "a measured one from the Crystallography Open Database"}, "ground_state": {"method": "r²SCAN+U+rVV10", "program": "dft", "energy_above_hull_meV_per_atom": 0, "magnetic_order": "antiferromagnetic"}, "notes_on_the_results": {"notes": ["The static permittivity is too unsure to count as a result. A polar vibration, at 6 cm⁻¹, is too near zero to tell whether the crystal would distort, since for such a vibration a real frequency under 20 cm⁻¹ can't be told from an imaginary one. As calculated, the static permittivity would be 83.7 along b, and from 4.92 to 5.35 in the plane of a and c, with a mean of 31.3. The polar vibrations' mean frequency, weighted by what each adds and taken over inverse squares, is only roughly 6 cm⁻¹.", "The lowest optical vibration's kinetic energy is 69% I and 30% Rb, and the highest one's 76% Co and 23% I.", "The structure's symmetry forbids piezoelectricity.", "For comparison, the crystal was relaxed again and calculated wholly in PBEsol, with a U of 3.32 eV on Co, without dispersion forces. Its volume there is 0.5% smaller. Its gap on the k-mesh is then 1.96 eV. That gives a mean electronic permittivity of 3.64 and no firm static one, with the lowest vibration at 8i cm⁻¹. That relaxation, and any run in PBEsol with phonons or Berry phases, count in this record's times, but not in its values.", "The remaining notes are on the crystal's structure and ground state.", "The ground state's band edges weren't searched for again with spin–orbit coupling, so its gap with that may be too wide."]}, "run_times": {"this_property": ["r²SCAN+U+rVV10 finite-difference Γ-point phonons with their ground state (28 atoms, 12 k-points, spin-polarised): 22 min on 16 vCPUs (AMD EPYC).", "r²SCAN+U+rVV10 single point with Berry-phase polarisation, 43 runs (28 atoms, 3×3×3 k-mesh, spin-polarised): 38 s to 2.6 min each on 16 vCPUs, summing to 74 min.", "HSE06 single point (28 atoms, 9 k-points, spin-polarised): 84 min on 16 vCPUs (AMD EPYC).", "HSE06 DFPT permittivity and Born charges with their ground state (28 atoms, 9 k-points, further k-points of its own for the field's response, spin-polarised): 55 min on 32 vCPUs (AMD EPYC).", "PBEsol+U single point, 4 runs (28 atoms, 12 k-points, spin-polarised): 19 to 21 s each on 16 vCPUs (AMD EPYC), summing to 80 s.", "PBEsol+U search for the lowest filling of the orbitals (28 atoms, 3 k-points, spin-polarised, light settings): 2.4 min on 4 vCPUs (AMD EPYC).", "PBEsol+U search for the lowest filling of the orbitals (28 atoms, 4 k-points, spin-polarised, light settings): 67 s on 16 vCPUs (AMD EPYC).", "PBEsol+U relaxation, 3 runs (28 atoms, spin-polarised): from 70 s (12 k-points, 10 steps) to 1.8 min (12 k-points, 8 steps) on 16 vCPUs (AMD EPYC), summing to 4.1 min.", "PBEsol+U single point with band energies, 2 runs (28 atoms, 48 k-points, spin-polarised): 1.9 min (bands at 48 k-points) and 2.8 min (bands at 44 k-points) on 16 vCPUs (AMD EPYC).", "PBEsol+U DFPT Γ-point phonons, permittivity and Born charges with their ground state (28 atoms, 18 k-points, further k-points of its own for the field's response, spin-polarised): 17 min on 16 vCPUs (AMD EPYC).", "Together these used 85 vCPU-hours."]}}